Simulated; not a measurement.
{"formula": "Mg4RhPd2Ag", "space_group": "R-3m", "property": "relaxed structure and formation energy", "method": {"name": "r²SCAN", "program": "dft", "known_error": "On alloys and other crystals with few anions or none in our tests, it missed measured formation enthalpies by 0.05 eV per atom and volumes by 1.5% on average. Its competing phases and elements may have used any of our builds. Put on one zero, their energies agreed within 0.13 meV per atom in nine of ten, but about one magnetic run in fifty ended in another state."}, "notes": ["A learned potential took the relaxation's first steps, and DFT finished it. No distortion of lower symmetry was looked for, except any that an order of spins or orbitals brings, so the crystal may be unstable against one.", "The hull is built from a list of measured and predicted phases of these elements, in the same method. Most of those were relaxed by a learned potential and then loosely by DFT, which in a few left the potential's cell as it was.", "In our tests the cohesive energies of 22 transition metals missed by 0.4 eV per atom on average, and a compound carries its elements' errors in proportion.", "The states at the Fermi level are averaged over about 0.1 eV.", "A label such as Mg1 counts that element's sites, in the structure's order.", "The formation energy is relative to hcp Mg, fcc Rh, fcc Pd (ferromagnetic in r²SCAN, unlike the real metal; the moments lower that metal by about 10 meV per Pd atom) and fcc Ag.", "Our list of phases has no other structure of this formula, so none was compared."], "caution": "Some of these results are doubtful; see the notes after them.", "values": {"formation_energy_eV_per_atom": -0.531, "energy_above_hull_meV_per_atom": 29, "cohesive_energy_eV_per_atom": 3.45, "band_gap_eV": 0.0, "states_at_fermi_level_per_eV_per_atom": 0.43, "unenhanced_sommerfeld_coefficient_mJ_per_K2_per_mol_of_atoms": 1.0, "density_g_per_cm3": 6.79, "volume_Å3_per_atom": 15.93, "magnetic_order": "none", "dimensions_of_bonding": 3, "is_polar": false, "nearest_neighbours_Å": {"Mg–Rh": 2.65, "Mg–Pd": 2.7, "Mg–Ag": 2.78}, "neighbours": {"Mg1": "1 Rh at 2.65 Å, 4 Pd (3 at 2.71 and 1 at 2.81 Å), 3 Ag at 2.78 Å and 3 Mg at 3.17 Å", "Mg2": "4 Pd (1 at 2.70 and 3 at 2.79 Å), 3 Rh at 2.72 Å, 1 Ag at 2.83 Å and 6 Mg (3 at 3.07 and 3 at 3.17 Å)", "Rh": "8 Mg (2 at 2.65 and 6 at 2.72 Å) and 6 Pd at 3.19 Å", "Pd": "8 Mg at 2.70 to 2.81 Å, 3 Ag at 3.15 Å and 3 Rh at 3.19 Å", "Ag": "8 Mg (6 at 2.78 and 2 at 2.83 Å) and 6 Pd at 3.15 Å"}, "lowest_mixture_of_other_formulas": [{"formula": "Mg3RhPd2", "space_group": "Cmmm", "share_of_atoms": 0.75, "formation_energy_eV_per_atom": -0.676, "structure_is_by_analogy": true}, {"formula": "MgAg", "space_group": "Pm-3m", "share_of_atoms": 0.25, "formation_energy_eV_per_atom": -0.211, "structure_is_from": "the Materials Project"}], "energy_above_that_mixture_meV_per_atom": 29}, "structure": {"cell": {"a": 4.482, "c": 21.972}, "sites": [["Mg", "6c", 0, 0, 0.1208], ["Mg", "6c", 0, 0, 0.3711], ["Rh", "3a", 0, 0, 0], ["Pd", "6c", 0, 0, 0.2485], ["Ag", "3b", 0, 0, 0.5]], "relaxed_in": "r²SCAN", "before_relaxation": {"source": "a calculated one from the Alexandria database", "space_group": "R-3m", "cell": {"a": 4.524, "c": 22.168}, "sites": [["Mg", "6c", 0, 0, 0.1209], ["Mg", "6c", 0, 0, 0.3712], ["Rh", "3a", 0, 0, 0], ["Pd", "6c", 0, 0, 0.2486], ["Ag", "3b", 0, 0, 0.5]]}}, "notes_on_the_results": {"notes": ["In a separate calculation of its elastic constants at 0 K, a strain lowered the structure's energy, so it came out mechanically unstable. These values are for it undistorted.", "No lower state came from starting with parallel or opposed spins."]}, "run_times": {"relaxation_and_ground_state": ["The learned potential PET-MAD, first guess at the structure, which DFT may not use (8 atoms): 14 s on 4 vCPUs (AMD EPYC).", "r²SCAN single point, 7 runs: from 7 s (8 atoms, 256 k-points, light settings) to 19 s (16 atoms, 128 k-points, spin-polarised, light settings) on 4 vCPUs (AMD EPYC), summing to 82 s.", "r²SCAN single point, 2 runs (16 atoms, 128 k-points, spin-polarised, light settings): 13 to 17 s each on 16 vCPUs (AMD EPYC).", "r²SCAN relaxation (8 atoms, 338 k-points, 4 steps): 14 s on 4 vCPUs (AMD EPYC).", "r²SCAN relaxation (8 atoms, 864 k-points, 4 steps): 10 s on 16 vCPUs (AMD EPYC).", "r²SCAN single point with band energies (8 atoms, 392 k-points, bands at 180 k-points): 7 s on 16 vCPUs (AMD EPYC).", "Together these used 20 vCPU-minutes."]}}